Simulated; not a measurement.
{"formula": "Na3SbO4", "space_group": "P2/c", "property": "Seebeck coefficient against doping and temperature", "of": {"carriers": "holes"}, "method": {"name": "Boltzmann equation at a constant relaxation time, on HSE06's bands with spin–orbit coupling, as our own script fitted them to its levels and r²SCAN's", "program": "The DFT code and BoltzTraP2 26.3.1", "known_error": "In our only tests with gaps over 1 eV in r²SCAN, on three oxides and TiCoSb, whose gaps reach 2.2 eV, it fell short of all 14 measured coefficients, typically by a third."}, "notes": ["BoltzTraP2 interpolated the bands from 210 k-points that symmetry leaves distinct, and misses further points near the edges by about 1 meV.", "Each mass is that of one parabolic band with as many holes and the same conductivity or Seebeck coefficient.", "While one sign of carrier conducts, the coefficient depends on how the relaxation time changes with energy, and not on its length. The second set of values has scattering in proportion to the density of states, which in doped crystals missed measurements by more, nearly always falling short, and sometimes had the wrong sign.", "Doping only moves the Fermi level in the static crystal's bands, which is crude at 10²¹ per cm³. Phonon drag and polarons are left out, and whether the crystal can be so doped or so heated isn't calculated.", "The remaining notes are on the crystal's structure and ground state.", "The gap in r²SCAN is typically 20 to 30% too narrow, by our tests."], "caution": "Some of these results are doubtful; see the notes after them.", "values": {"net_doping_per_cm3": [1e+18, 1e+19, 1e+20, 1e+21], "seebeck_coefficient_microvolt_per_K": {"300 K": [808, 610, 411, 212], "600 K": [846, 648, 450, 249], "900 K": [874, 676, 477, 278]}, "seebeck_coefficient_with_scattering_by_density_of_states_microvolt_per_K": {"300 K": [787, 589, 391, 196], "600 K": [840, 642, 443, 244], "900 K": [872, 674, 476, 277]}, "seebeck_coefficient_by_axis_microvolt_per_K": {"best conducting": {"300 K": [808, 609, 411, 211], "600 K": [838, 639, 440, 239], "900 K": [853, 655, 456, 256]}, "second": {"300 K": [826, 628, 430, 237], "600 K": [935, 737, 539, 344], "900 K": [987, 789, 591, 393]}, "third": {"300 K": [799, 601, 403, 210], "600 K": [922, 725, 527, 334], "900 K": [986, 788, 590, 394]}}, "conductivity_over_relaxation_time_1e18_per_ohm_m_s": {"300 K": [0.0043, 0.043, 0.43, 4.1], "600 K": [0.0029, 0.029, 0.29, 2.8], "900 K": [0.0022, 0.022, 0.22, 2.1]}, "conductivity_over_relaxation_time_by_axis_1e18_per_ohm_m_s": {"best conducting": {"300 K": [0.012, 0.12, 1.2, 12], "600 K": [0.008, 0.08, 0.8, 7.6], "900 K": [0.0055, 0.055, 0.55, 5.2]}, "second": {"300 K": [0.00056, 0.0056, 0.056, 0.54], "600 K": [0.00057, 0.0057, 0.057, 0.57], "900 K": [0.00068, 0.0068, 0.069, 0.69]}, "third": {"300 K": [0.00031, 0.0031, 0.031, 0.28], "600 K": [0.00027, 0.0027, 0.027, 0.27], "900 K": [0.00031, 0.0032, 0.032, 0.32]}}, "fermi_level_below_the_valence_band_top_eV": {"300 K": [-0.19, -0.13, -0.07, -0.01], "600 K": [-0.43, -0.31, -0.19, -0.07], "900 K": [-0.68, -0.5, -0.32, -0.14]}, "conductivity_mass_in_electron_masses": {"300 K": [6.5, 6.5, 6.5, 6.8], "600 K": [9.6, 9.6, 9.6, 10], "900 K": [13, 13, 13, 14]}, "seebeck_mass_in_electron_masses": {"300 K": [11, 11, 11, 11], "600 K": [7.7, 7.7, 7.7, 7.3], "900 K": [6.3, 6.3, 6.3, 6.1]}, "highest_power_factor_over_relaxation_time_1e10_W_per_m_K2_s": {"300 K": 19, "600 K": 17, "900 K": 16}, "doping_at_that_power_factor_per_cm3": {"300 K": 1e+21, "600 K": 1e+21, "900 K": 1e+21}, "seebeck_coefficient_at_that_power_factor_microvolt_per_K": {"300 K": 212, "600 K": 249, "900 K": 278}, "gap_of_these_bands_eV": 4.16}, "structure": {"cell": {"a": 5.772, "b": 6.566, "c": 5.427, "beta": 109.46}, "sites": [["Na", "2e", 0, 0.1018, 0.25], ["Na", "2e", 0, 0.6249, 0.25], ["Na", "2f", 0.5, 0.8851, 0.25], ["Sb", "2f", 0.5, 0.3684, 0.25], ["O", "4g", 0.2723, 0.1667, 0.0409], ["O", "4g", 0.3036, 0.4032, 0.5009]], "relaxed_in": "r²SCAN", "starting_structure": "a measured one from the Crystallography Open Database"}, "ground_state": {"method": "r²SCAN", "program": "dft", "energy_above_hull_meV_per_atom": 0, "magnetic_order": "none"}, "notes_on_the_results": {"notes": ["The holes are so heavy that they may hop rather than move in bands, which the calculation assumes.", "The bands are r²SCAN's, corrected by a fit to HSE06's own levels at 39 k-points. Near the edges the fit misses a point that is left out of it by about 5 meV, on average.", "The bands have a gap of 4.16 eV, against a gap of 3.08 eV in r²SCAN with spin–orbit coupling.", "Within 0.3 eV of their top, the valence bands have maxima at Γ (one valley), at the zone-boundary point k = (0.5, 0, −0.5) (one valley, 0.03 eV lower), at a point near k = (0.31, 0.5, −0.24) (2 valleys, 0.16 eV lower) and at a point near k = (0.14, 0.5, 0.36) (2 valleys, 0.30 eV lower). Here k is in the reciprocal axes of the conventional cell. Valleys with a barrier of under 15 meV between them count as one.", "The values without an axis are for grains of all orientations side by side. In so low a symmetry the axes are the conductivity's principal ones, which are found anew at each doping and temperature. It can conduct under 5% as well along the second and along the third as it does at best, so the coefficient there is of little use.", "The highest power factor is sought among the dopings of 10¹⁷ to 10²¹ per cm³ that give the coefficient the carriers' own sign, and leave the Fermi level within 0.5 eV of the gap. At 300, 600 and 900 K it is still rising at one of those limits."]}, "run_times": {"this_property": ["r²SCAN+SOC single point with band energies, 6 runs (16 atoms, 48 k-points): from 11 s (bands at 8 k-points) to 20 s (bands at 63 k-points) on 16 vCPUs, summing to 89 s.", "Gaussian-process model of a hybrid's correction to the bands, 3 runs: 2 to 3 s each on 4 vCPUs (AMD EPYC), summing to 7 s.", "HSE06+SOC single point with band energies, 2 runs (16 atoms, 20 k-points, light settings): 68 s (bands at 12 k-points) and 89 s (bands at 18 k-points) on 16 vCPUs (AMD EPYC).", "BoltzTraP2, band interpolation and Boltzmann transport (16 atoms, 14 bands, 210 irreducible k-points): 8 s on 4 vCPUs (AMD EPYC).", "BoltzTraP2, band interpolation and search for valleys (16 atoms, 14 bands, 210 irreducible k-points): 4 s on 4 vCPUs (AMD EPYC).", "Together these used 67 vCPU-minutes."]}}